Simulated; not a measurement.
{"formula": "Sc5In4", "space_group": "P6_3/mcm", "property": "relaxed structure and formation energy", "method": {"name": "r²SCAN", "program": "dft", "known_error": "On alloys and other crystals with few anions or none in our tests, it missed measured formation enthalpies by 0.05 eV per atom and volumes by 1.5% on average. Its competing phases and elements may have used any of our builds. Put on one zero, their energies agreed within 0.13 meV per atom in nine of ten, but about one magnetic run in fifty ended in another state."}, "notes": ["A learned potential took the relaxation's first steps, and DFT finished it. No distortion of lower symmetry was looked for, except any that an order of spins or orbitals brings, so the crystal may be unstable against one.", "The hull is built from a list of measured and predicted phases of these elements, in the same method. Most of those were relaxed by a learned potential and then loosely by DFT, which in a few left the potential's cell as it was.", "In our tests the cohesive energies of 22 transition metals missed by 0.4 eV per atom on average, and a compound carries its elements' errors in proportion.", "The states at the Fermi level are averaged over about 0.1 eV.", "A label such as Sc1 counts that element's sites, in the structure's order.", "The formation energy is relative to hcp Sc (ferromagnetic in r²SCAN, unlike the real metal; the moments lower that metal by about 40 meV per Sc atom) and tetragonal In.", "Our list of phases has no other structure of this formula, so none was compared."], "caution": "Some of these results are doubtful; see the notes after them.", "values": {"formation_energy_eV_per_atom": -0.499, "energy_above_hull_meV_per_atom": 31, "cohesive_energy_eV_per_atom": 3.8, "band_gap_eV": 0.0, "states_at_fermi_level_per_eV_per_atom": 0.68, "unenhanced_sommerfeld_coefficient_mJ_per_K2_per_mol_of_atoms": 1.6, "density_g_per_cm3": 5.48, "volume_Å3_per_atom": 23.02, "magnetic_order": "ferromagnetic", "kind_of_order_is_decided_in_this_method": false, "net_moment_μB_per_formula_unit": 0.95, "dimensions_of_bonding": 3, "is_polar": false, "nearest_neighbours_Å": {"Sc–In": 2.94, "Sc–Sc": 3.13}, "neighbours": {"Sc1": "8 Sc (2 at 3.13 and 6 at 3.48 Å) and 6 In at 3.17 Å", "Sc2": "7 In at 2.94 to 3.20 Å and 4 Sc at 3.48 Å", "In1": "6 Sc at 2.99 Å and 2 In at 3.13 Å", "In2": "9 Sc at 2.94 to 3.20 Å"}, "lowest_mixture_of_other_formulas": [{"formula": "ScIn", "space_group": "P4/mmm", "share_of_atoms": 0.667, "formation_energy_eV_per_atom": -0.556, "structure_is_from": "the Materials Project"}, {"formula": "Sc2In", "space_group": "P6_3/mmc", "share_of_atoms": 0.333, "formation_energy_eV_per_atom": -0.477, "structure_is_from": "the Materials Project"}], "energy_above_that_mixture_meV_per_atom": 31}, "structure": {"cell": {"a": 8.749, "c": 6.251}, "sites": [["Sc", "4d", "1/3", "2/3", 0], ["Sc", "6g", 0.2919, 0, 0.25], ["In", "2b", 0, 0, 0], ["In", "6g", 0.6274, 0, 0.25]], "relaxed_in": "r²SCAN", "before_relaxation": {"source": "a calculated one from the Alexandria database", "space_group": "P6_3/mcm", "cell": {"a": 8.776, "c": 6.254}, "sites": [["Sc", "4d", "1/3", "2/3", 0], ["Sc", "6g", 0.2943, 0, 0.25], ["In", "2b", 0, 0, 0], ["In", "6g", 0.6288, 0, 0.25]]}}, "notes_on_the_results": {"notes": ["The relaxed crystal is itself among the listed phases, one built by analogy with a form of Lu₅In₄.", "The magnetic order is undecided, since the lowest states are too close to rank with confidence. DFT often gives a metal weak moments that the real one lacks, so this one's may not be real."]}, "run_times": {"relaxation_and_ground_state": ["The learned potential PET-MAD, first guess at the structure, which DFT may not use (18 atoms): 11 s on 4 vCPUs (Intel Xeon).", "r²SCAN single point, 2 runs (18 atoms): 18 s (175 k-points, light settings) and 32 s (36 k-points, spin-polarised) on 4 vCPUs (AMD EPYC).", "r²SCAN single point, 19 runs (spin-polarised): from 20 s (18 atoms, 175 k-points, light settings) to 5.2 min (36 atoms, 144 k-points, light settings) on 16 vCPUs (AMD EPYC), summing to 30 min.", "r²SCAN relaxation (18 atoms, 150 k-points, spin-polarised, 4 steps): 34 s on 16 vCPUs (AMD EPYC).", "r²SCAN single point with band energies (18 atoms, 288 k-points, bands at 78 k-points, spin-polarised): 53 s on 16 vCPUs (AMD EPYC).", "Together these used 8.5 vCPU-hours."]}}